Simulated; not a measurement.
{"reaction": "RuF5 + H2 → RuHF4 + HF", "what": "Exchange of F in ruthenium pentafluoride with H2, in the gas", "about": "Each species is calculated as one uncharged molecule in vacuum, in its lowest form found, whatever its form in a real solid, liquid or vapour. Molecules are chosen to fill series, and some have never been made.", "series": ["Exchange of F in MF5 with H2, in the gas", "Exchange of F in RuF5 with a co-reactant, in the gas"], "method": {"program": "The DFT code, in Gaussian basis sets, with all electrons and scalar relativity (X2C).", "structures": "Shapes, conformers and spins were searched with the learned potential OrbMol-v2. The lowest few of each spin were then relaxed in PBE0-D3(BJ), which also gave the harmonic vibrations. That used x2c-TZVPPall on C and H, and the energies' basis on other atoms.", "energies": "Single points on those structures, each with a search for lower electronic states, in x2c-TZVPPall (quadruple zeta from K on) with added diffuse functions, and with no counterpoise correction. Open shells are unrestricted, and so is a singlet where that lowers it. Each species has the spin that is lowest in ωB97M-V, which is the main method. ωB97M(2) is a double hybrid. Its second-order term can fail badly for a partly filled d shell, above all in the first row.", "CCSD(T)": "On restricted Hartree–Fock orbitals, in x2c-TZVPPall, plus MP2's change on going to x2c-QZVPPall with added diffuse functions. Hf to Hg instead have cc-pwCVTZ-PP and cc-pwCVQZ-PP, with core potentials. The valence is correlated, with any shells just under it, and the rest is frozen. It isn't extrapolated to a complete basis.", "thermal_terms": "An ideal gas at 1 bar, of rigid rotors with PBE0-D3(BJ)'s unscaled harmonic vibrations. The entropy of modes under about 100 cm⁻¹ is damped by Grimme's formula. Only one conformer counts, so entropies and free energies of floppy molecules are rough. All the methods share these terms, and the spin–orbit shift.", "charges_and_bond_orders": "Intrinsic charges and spin populations come from the DFT code's own form of intrinsic atomic orbitals, and bond orders are Wiberg–Mayer indices in similar orbitals.", "spin_orbit_coupling": "Its shift is that of self-consistent two-component PBE0, in a triple-zeta basis with spin–orbit core potentials on heavy atoms. A light degenerate radical has its first-order lowering instead, and a free F, Cl or Br atom has its hydride's shift plus that lowering (an atom's from the DFT code's built-in PBE atom)."}, "check_against_measurements": "This reaction counts as unchecked, as the check had too few cases like it. On 30 measured exchange enthalpies (nearly all the mean, per ligand, of replacing all of a centre's halides, methyls or hydrides with HF or water), ωB97M-V is off by a mean of 5 kJ/mol (11%), and passes the marks that were set beforehand.", "check_of_the_search": "Of 139 random reactions that were searched again, with 2.5 times the effort and other random starts, 0 of 263 species and 2 of 32 saddles came out over 4 kJ/mol lower. The largest fall in a barrier was 41 kJ/mol (13%). The reaction enthalpies moved by a mean of 0.1 kJ/mol (0.04%). That leaves out 1 whose repeat hadn't ended.", "products_less_reactants": {"enthalpy_at_298_K_kJ_per_mol": {"ωB97M-V": -95.6, "PBE0-D3(BJ)": -90.9, "r²SCAN-D4": -58.2, "ωB97M(2)": -84.9, "CCSD(T)": -111.4}, "agreement": "The 5 values agree on its sign. They span 53 kJ/mol, or 56% of ωB97M-V's.", "its_parts_kJ_per_mol": {"ωB97M-V electronic energy": -104.9, "spin–orbit shift": 0.0, "PBE0-D3(BJ) zero-point energy": 11.5, "heating to 298 K": -2.2}, "PBE0-D3(BJ)_entropy_at_298_K_J_per_mol_K": 25, "ωB97M-V_Gibbs_energy_at_1_bar_kJ_per_mol": {"298 K": -103, "500 K": -107, "700 K": -111}, "D3(BJ)_dispersion's_part_of_PBE0's_value_kJ_per_mol": 0.5}, "barrier": {"path": "One step, in the reactant's spin, in which one molecule of the co-reactant binds to the centre, and passes a hydrogen to the leaving ligand's donor atom. No other mechanism was searched, and one may be faster. Oxidative addition followed by reductive elimination, a common path on a centre with d electrons to spare, wasn't searched.", "search": "It's the lowest found in 16 tries with the learned potential OrbMol-v2, refined in PBE0-D3(BJ). It was followed downhill to both sides in PBE0-D3(BJ) too.", "check_against_measurements": "This kind of step is unchecked, as the check had no such case. A check on 9 measured activation energies (of β-hydride elimination from alkyls of B, Al and Ga, and of the decay of SiH4, Si2H6 and GeH4) missed its marks, as only 5 gave a saddle in PBE0. With ωB97M-V added for such saddles, 9 of the same cases give one, and ωB97M-V is off by a mean of 10 kJ/mol (6.3%), and most on Si2H6, whose saddle lies under its products. Its changes between like molecules are 83% off, and too few are clear for a verdict.", "from_the_separate_reactants_to_the_saddle_without_tunnelling": {"enthalpy_at_298_K_kJ_per_mol": {"ωB97M-V": 47.0, "PBE0-D3(BJ)": 37.6, "r²SCAN-D4": 37.7, "ωB97M(2)": 48.1, "CCSD(T)": 44.2}, "agreement": "The 5 values agree on its sign. They span 10 kJ/mol, or 22% of ωB97M-V's.", "its_parts_kJ_per_mol": {"ωB97M-V electronic energy": 42.6, "spin–orbit shift": 0.2, "PBE0-D3(BJ) zero-point energy": 12.3, "heating to 298 K": -8.1}, "PBE0-D3(BJ)_entropy_at_298_K_J_per_mol_K": -117, "ωB97M-V_Gibbs_energy_at_1_bar_kJ_per_mol": {"298 K": 82, "500 K": 106, "700 K": 131}, "D3(BJ)_dispersion's_part_of_PBE0's_value_kJ_per_mol": -2.4}, "saddle_in_PBE0-D3(BJ)": {"imaginary_wavenumber_cm⁻¹": 1237, "breaking": [{"bond": "H–H", "length_Å": 1.001, "order": 0.42}, {"bond": "Ru–F", "length_Å": 2.001, "order": 0.39}], "forming": [{"bond": "F–H", "length_Å": 1.238, "order": 0.31}, {"bond": "Ru–H", "length_Å": 1.787, "order": 0.35}], "moving_hydrogen's_intrinsic_charge_e": 0.3, "centre's_intrinsic_charge_e": 2.01, "atoms_Å": "Ru 0.000 0.000 0.000; F 1.239 0.931 -0.971; F -1.087 -0.143 -1.674; F -1.393 -0.789 0.885; F 0.736 0.552 1.555; F 0.926 -1.569 -0.139; H -1.069 1.418 -0.202; H -1.299 0.887 -1.019"}}, "rates": {"method": "Transition-state theory for this one path, with no tunnelling or recrossing, for a free precursor molecule in 100 Pa of the co-reactant. It's capped where the step or its reverse would outrun the collisions of hard spheres 5 Å across. Oxidative addition followed by reductive elimination, a common path on a centre with d electrons to spare, wasn't searched. It's the forward rate alone, in the high-pressure limit, so a small molecule at a reactor's pressure can be far slower, and a surface far faster. The rates aren't checked against measurements, and an error of 10 kJ/mol changes one 8-fold at 300 °C. The methods share their entropies, whose error can be tenfold too, and isn't in the spread.", "200 °C": {"log10_of_the_rate_per_s": {"ωB97M-V": -1.4, "PBE0-D3(BJ)": -0.3, "r²SCAN-D4": -0.3, "ωB97M(2)": -1.5, "CCSD(T)": -1.1}, "spread_across_methods_in_powers_of_ten": 1.2, "in_ωB97M-V": {"set_by": "the saddle", "ΔH_kJ_per_mol": 44, "log10_of_the_prefactor_of_exp(−ΔH/RT)_per_s": 3.5}}, "300 °C": {"log10_of_the_rate_per_s": {"ωB97M-V": -0.4, "PBE0-D3(BJ)": 0.4, "r²SCAN-D4": 0.4, "ωB97M(2)": -0.5, "CCSD(T)": -0.2}, "spread_across_methods_in_powers_of_ten": 1.0, "in_ωB97M-V": {"set_by": "the saddle", "ΔH_kJ_per_mol": 43, "log10_of_the_prefactor_of_exp(−ΔH/RT)_per_s": 3.5}}, "400 °C": {"log10_of_the_rate_per_s": {"ωB97M-V": 0.2, "PBE0-D3(BJ)": 0.9, "r²SCAN-D4": 0.9, "ωB97M(2)": 0.1, "CCSD(T)": 0.4}, "spread_across_methods_in_powers_of_ten": 0.8, "in_ωB97M-V": {"set_by": "the saddle", "ΔH_kJ_per_mol": 42, "log10_of_the_prefactor_of_exp(−ΔH/RT)_per_s": 3.5}}}, "species": [{"species": "RuF5", "name": "ruthenium pentafluoride", "formula": "F5Ru", "spin": "quartet", "⟨S²⟩_in_ωB97M-V": 3.762, "spins_tried": ["doublet", "quartet"], "electronic_energies_of_other_low_spins_over_this_one_kJ_per_mol": {"broken-symmetry doublet (a mixture of spins, with ⟨S²⟩ = 1.76 in ωB97M-V)": {"ωB97M-V": 58.3, "PBE0-D3(BJ)": 58.3, "r²SCAN-D4": 60.0, "ωB97M(2)": 58.5}}, "starts_relaxed": {"by the learned potential": 34, "by DFT, until clearly higher": 11}, "in_PBE0-D3(BJ)": {"bonds_to_the_centre": [{"ligand": "F", "count": 4, "distances_Å": {"Ru–F": 1.827}, "bond_order": 0.72, "relaxed_force_constant_N_per_m": 465, "ligand's_intrinsic_charge_e": -0.45}, {"ligand": "F", "count": 1, "distances_Å": {"Ru–F": 1.783}, "bond_order": 0.88, "relaxed_force_constant_N_per_m": 526, "ligand's_intrinsic_charge_e": -0.34}], "angles_degrees": {"F–Ru–F": [89, 98, 164]}, "centre's_charge_e": {"intrinsic": 2.14, "Bader": 2.51}, "centre's_intrinsic_spin_population": 2.15, "dipole_moment_D": 0.65, "highest_filled_level_eV": -10.56, "orbital_gap_eV": 4.54, "zero_point_energy_kJ_per_mol": 30.4, "entropy_at_298_K_J_per_mol_K": 356, "strongest_harmonic_infrared_bands_[cm⁻¹,km/mol]": [[239, 20], [268, 19], [701, 17], [731, 507], [754, 61]], "atoms_Å": "Ru 0.000 0.000 0.000; F 1.701 0.484 -0.459; F -0.789 0.397 -1.549; F -1.483 -0.595 0.887; F -0.210 1.625 0.808; F 0.428 -1.735 -0.378"}}, {"species": "H2", "name": "hydrogen", "formula": "H2", "smiles": "[H][H]", "spin": "singlet"}, {"species": "RuHF4", "name": "tetrafluorohydridoruthenium", "formula": "HF4Ru", "spin": "quartet", "⟨S²⟩_in_ωB97M-V": 3.768, "spins_tried": ["doublet", "quartet"], "electronic_energies_of_other_low_spins_over_this_one_kJ_per_mol": {"broken-symmetry doublet (a mixture of spins, with ⟨S²⟩ = 1.49 in ωB97M-V)": {"ωB97M-V": 50.2, "PBE0-D3(BJ)": 51.8, "r²SCAN-D4": 52.8, "ωB97M(2)": 47.9}}, "starts_relaxed": {"by the learned potential": 34, "by DFT, until clearly higher": 10}, "in_PBE0-D3(BJ)": {"bonds_to_the_centre": [{"ligand": "H", "count": 1, "distances_Å": {"Ru–H": 1.555}, "bond_order": 0.82, "relaxed_force_constant_N_per_m": 288, "ligand's_intrinsic_charge_e": 0.09}, {"ligand": "F", "count": 4, "distances_Å": {"Ru–F": 1.831}, "bond_order": 0.71, "relaxed_force_constant_N_per_m": 463, "ligand's_intrinsic_charge_e": -0.47}], "angles_degrees": {"F–Ru–F": [90, 174], "F–Ru–H": [93]}, "centre's_charge_e": {"intrinsic": 1.78, "Bader": 2.09}, "centre's_intrinsic_spin_population": 2.31, "dipole_moment_D": 0.52, "highest_filled_level_eV": -9.84, "orbital_gap_eV": 4.15, "zero_point_energy_kJ_per_mol": 43.4, "entropy_at_298_K_J_per_mol_K": 338, "strongest_harmonic_infrared_bands_[cm⁻¹,km/mol]": [[209, 22], [254, 15], [569, 15], [730, 497], [2215, 23]], "atoms_Å": "Ru 0.000 0.000 0.000; H -0.201 -0.773 -1.334; F -1.775 0.426 0.139; F 1.801 -0.326 0.033; F -0.283 -1.490 1.026; F 0.309 1.591 -0.853"}}, {"species": "HF", "name": "hydrogen fluoride", "formula": "HF", "smiles": "F", "spin": "singlet"}], "run_times": ["search over shapes, conformers and spins, with the learned potential OrbMol-v2, 4 runs (2 to 6 atoms): 10 to 36 s each on 4 vCPUs (AMD EPYC).", "PBE0-D3(BJ) relaxations and vibrations, in the DFT code, 4 runs (2 to 6 atoms): 3 to 2,417 s each on 4 vCPUs (AMD EPYC).", "single points in four functionals, with PBE0's charges and bond orders, in the DFT code, 7 runs (2 to 8 atoms): 9 to 186 s each on 4 vCPUs (AMD EPYC).", "PBE0 single points without and with spin–orbit coupling, in the DFT code, 5 runs (2 to 8 atoms): 3 to 32 s each on 4 vCPUs (AMD EPYC).", "CCSD(T) in a triple-zeta basis, and MP2 in a quadruple-zeta one, in the DFT code, 2 runs (6 atoms): 194 to 399 s each on 8 vCPUs (AMD EPYC).", "CCSD(T) in a triple-zeta basis, and MP2 in a quadruple-zeta one, in the DFT code, 2 runs (2 atoms): 3 s each on 4 vCPUs (AMD EPYC).", "search for the saddle point, with the learned potential OrbMol-v2 (8 atoms): 93 s on 4 vCPUs (AMD EPYC).", "PBE0-D3(BJ) saddle search and vibrations, in the DFT code (8 atoms): 514 s on 4 vCPUs (AMD EPYC).", "CCSD(T) in a triple-zeta basis, and MP2 in a quadruple-zeta one, in the DFT code (8 atoms): 345 s on 16 vCPUs (AMD EPYC)."]}